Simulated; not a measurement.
{"film": "hydrogenated amorphous silicon carbonitride (SiCN:H) with 21% H", "guest": "W", "charge": "0", "method": "Plane-wave PAW DFT in our DFT code, at Γ, in fixed periodic cells with one added atom of the guest. Many starts were proposed by a learned potential, and r²SCAN found every structure here, with a cutoff of 330 eV, coarse grids and a held total spin. Energies are single points at those structures, with a free spin and the program's search for lower electronic states, in r²SCAN, r²SCAN+rVV10 and PBEsol at 570 eV, and in HSE06 and DD-PBE0 at 510 eV. (The cutoffs are smooth, and the program's warnings quote their upper ends, 10% higher.) Another method may prefer another site, spin or path than r²SCAN's. DD-PBE0 is PBE0 with 1/ε∞ of exact exchange, here 0.23. A full shell with a wide gap was tested for a magnetic state only in r²SCAN. There is no spin–orbit coupling, and no thermal or zero-point term. A cell's highest filled and lowest empty Kohn–Sham levels are given where they lie at the guest, shifted for its images, which can put them outside the gap.", "cells": "The film is modelled by 5 periodic cells, with no surface, which were chosen from 12 for a low energy and a wide gap. Each was built from chosen groups, with no dangling bond, by Wooten, Winer and Weaire's bond switching on our own rough springs, at a chosen 2.35 g/cm³, so its chemistry is assumed, and a deposited film has more defects. The learned potential PET-MAD-S 1.6 then relaxed each, with or without a brief anneal, and kept whichever of 60 or more local disturbances lowered it, and r²SCAN+rVV10 relaxed it to zero stress. This record uses 2 of them. Once relaxed, the first has one twofold N.", "check_against_measurements": "This film and charge haven't been checked. In the method's main check, which it missed, singly charged ions' barriers in SiO₂ and As₂Se₃ were about a quarter too low. Six looser comparisons were from 56% too low to 31% too high, and four disputed or doubtful measurements were missed by factors of 2 to 9.", "known_errors": "Cells' barriers scatter by a median 21% of their mean. A missed chain leaves a barrier too high, and a missed site too low. Searched twice as hard from another seed, 11 barriers under 2.8 eV moved by a mean of 7% (37% at worst). Higher ones are usually too high: 11 moved by a mean of 12% (39% at worst), mostly downwards. The RPA, at r²SCAN's structures, differed from 113 full shells' barriers by a mean of 4%, and VASP's r²SCAN from 14 barriers by 1%. In cells four times as large, 9 barriers at charge +1 moved by a mean of 1.4%, and 3 other saddles weren't found again. Real films have rarer and deeper traps, and other defects, than a few small cells do.", "film_alone": {"atoms_in_a_cell": {"Si": 46, "N": 32, "C": 26, "H": 28}, "density_g_per_cm3": 2.51, "r²SCAN_permittivity_at_Γ_as_a_median_of_three_cells": {"static": 7.48, "optical": 4.29}, "gap_at_Γ_eV": {"r²SCAN": 3.16, "r²SCAN+rVV10": 3.14, "PBEsol": 2.68, "HSE06": 3.91, "DD-PBE0": 4.5}, "flaws_summed_over_these_cells": {"N with 2 bonds": 1, "C with 5 bonds": 1, "Si with 5 bonds": 1, "N with 4 bonds": 1}}, "definitions": "A cell's barrier is the highest top on the lowest chain of hops found that takes the guest from its lowest site to a site at least 10 Å away, and counts from the lowest site. The search, in r²SCAN, pulled the guest from the low sites in many directions, ran elastic bands between some of them, converged the saddles that mattered, and relaxed to both sides of each. The other methods were run only at the first site and r²SCAN's one or two highest tops, so they can miss their own highest. It's that atom's own barrier, with no field and no other defect. The charge is the whole cell's, and the barrier has no correction for its images. The film's strain energy is that of its atoms as they stand, with the guest taken away, over the untouched film. Its lasting change compares the last site with the first, each emptied and relaxed. Two of the film's atoms count as bonded up to 0.33 Å over their covalent radii's sum, unless both are Si, Ge, B or P and they share two or more N, O or C neighbours. A bond is listed as broken or made only if their distance also changes by over 0.5 Å, and a metal's contacts with metals, Si or Ge aren't listed.", "this_charge's_mean_energy_over_the_stablest_at_mid-gap_eV": {"r²SCAN": 0.0, "HSE06": 0.0}, "methods_spread_percent_of_r²SCAN's": 6, "methods_agree_on_the_cells'_order": true, "by_cell": {"cell 1": {"search": "895 pulls (407 of them drawing together atoms of the film that had lost a bond) and 28 bands met 496 sites and 41 converged saddles, in 43,586 force calls, of which the last 15,015 gained little or nothing.", "r²SCAN": {"lowest_site": {"film's_bonds_changed": {"broken": {"Si–N": 6, "Si–H": 1, "Si–C": 2, "C–H": 1}, "made": {"Si–Si": 1, "Si–C": 1, "Si–N": 3, "Si–H": 1}}, "neighbours_Å": "H 1.72, H 1.75, N 1.79, C 2.13, N 2.22, N 2.39, Si 2.53", "cell's_moment_μB": 0, "highest_filled_level": {"over_the_film's_valence_edge_eV": 0.28, "share_on_the_guest": 0.16}, "lowest_empty_level": {"over_the_film's_valence_edge_eV": 2.6, "share_on_the_guest": 0.36}, "film's_strain_energy_eV": 7.73, "atoms_within_3.6_Å_of_the_guest_xyz": "H -0.66 -1.16 1.08; H 0.68 -0.09 1.60; N -1.02 1.39 0.47; C -1.23 -1.25 -1.21; N 1.89 -1.17 -0.11; N 0.77 1.12 -1.97; Si 1.82 1.75 0.06; H -1.79 -1.82 -0.47; Si 2.21 -0.51 1.40; H -0.58 -0.84 2.64; Si -0.73 3.01 -0.05; Si -0.22 -2.33 -2.28; Si -2.51 -0.21 -2.11; H 1.85 1.43 2.40; N 0.97 3.26 -0.03; C 2.67 1.22 1.71; Si -0.32 1.74 -3.03; Si 2.74 -1.62 -1.53; N -0.02 -0.80 3.49"}, "highest_top": {"distance_from_the_lowest_site_Å": 4.6, "film's_bonds_changed_since_then": {"broken": {"Si–Si": 1, "Si–H": 1}, "made": {"Si–N": 3, "Si–H": 2}}, "neighbours_Å": "N 2.06, N 2.21, C 2.23, Si 2.35, N 2.38, C 2.43, N 2.56, Si 2.62", "guest's_Bader_charge_e": 1.01, "cell's_moment_μB": 0.0, "guest's_Hirshfeld_moment_μB": 0.08, "lowest_empty_level": {"over_the_film's_valence_edge_eV": 1.38, "share_on_the_guest": 0.4}, "film's_strain_energy_eV": 3.59, "atoms_within_3.6_Å_of_the_guest_xyz": "N -0.06 0.19 2.05; N 0.78 -0.81 -1.91; C 1.36 1.72 0.37; Si 1.81 0.56 -1.40; N -1.22 2.01 0.41; C 1.67 -1.37 1.13; Si -1.55 0.84 1.79; Si 1.60 0.56 1.86; N -1.19 -2.18 0.65; Si -1.18 -0.56 -2.27; Si 0.41 -2.78 0.49; H 2.32 1.97 -0.05; Si 0.12 3.11 0.13; N -1.23 1.13 -2.81; N 3.24 0.06 -0.61; C -2.89 -0.89 -1.54; Si -2.60 -2.28 -0.31; Si 3.14 -1.56 0.06; C -3.30 0.45 1.32"}, "hops": [{"top_eV": 5.0, "top_is": "the highest point of a pull or a band, as no saddle converged", "neighbours_at_the_top_Å": "N 1.71, H 1.72, H 2.27, Si 2.28, H 2.50, C 2.64, Si 2.87", "next_site_eV": 0.94, "neighbours_there_Å": "H 1.87, N 1.96, C 1.99, N 2.03, Si 2.52, Si 2.64", "guest_moves_Å": 0.9, "film's_largest_move_Å": 2.5, "lesser_sites_passed": 3}, {"top_is": "a site with next to no barrier beside it", "neighbours_at_the_top_Å": "N 2.06, N 2.21, C 2.23, Si 2.35, N 2.38, C 2.43, N 2.56, Si 2.62", "next_site_eV": 3.26, "neighbours_there_Å": "N 2.00, N 2.13, C 2.22, Si 2.39, N 2.44, C 2.46, N 2.75, Si 2.78", "guest_moves_Å": 3.7, "film's_largest_move_Å": 1.8, "lesser_sites_passed": 4}, {"top_eV": 4.84, "neighbours_at_the_top_Å": "N 1.94, C 2.28, C 2.30, N 2.33, Si 2.41, N 2.53, N 2.79", "next_site_eV": 2.59, "neighbours_there_Å": "N 1.89, N 2.04, C 2.32, Si 2.53, Si 2.58, N 2.69, N 2.81", "guest_moves_Å": 0.4, "film's_largest_move_Å": 2.0}, {"top_eV": 4.04, "neighbours_at_the_top_Å": "N 2.03, N 2.06, N 2.10, Si 2.38, C 2.56, N 2.90", "next_site_eV": 1.75, "neighbours_there_Å": "N 1.94, N 2.02, N 2.03, Si 2.38", "guest_moves_Å": 0.9, "film's_largest_move_Å": 1.7, "lesser_sites_passed": 2}, {"top_eV": 4.23, "neighbours_at_the_top_Å": "N 1.92, N 1.97, H 2.30, Si 2.38, N 2.55", "next_site_eV": 2.84, "neighbours_there_Å": "N 1.98, N 1.99, N 2.15, Si 2.33, N 2.35, Si 2.45, C 2.56", "guest_moves_Å": 1.9, "film's_largest_move_Å": 2.3, "lesser_sites_passed": 2}, {"top_eV": 4.9, "neighbours_at_the_top_Å": "C 1.90, N 2.06, N 2.13, H 2.17, Si 2.44, Si 2.54, Si 2.57", "next_site_eV": 1.84, "neighbours_there_Å": "N 1.91, C 2.08, N 2.23, N 2.29, Si 2.55", "guest_moves_Å": 4.8, "film's_largest_move_Å": 2.0, "lesser_sites_passed": 7}], "film's_bonds_changed_at_the_end": {"broken": {"Si–H": 2, "Si–C": 2, "Si–Si": 1, "Si–N": 1}, "made": {"Si–N": 4, "Si–C": 2, "Si–H": 3}}, "lasting_change_in_the_film_eV": -0.4}}, "cell 2": {"search": "622 pulls (244 of them drawing together atoms of the film that had lost a bond) and 18 bands met 379 sites and 31 converged saddles, in 31,516 force calls, of which the last 7,603 gained little or nothing.", "r²SCAN": {"lowest_site": {"film's_bonds_changed": {"broken": {"Si–N": 2, "Si–C": 1}}, "neighbours_Å": "H 1.92, N 2.15, N 2.18, Si 2.38, Si 2.38, C 2.43", "guest's_Bader_charge_e": 0.76, "cell's_moment_μB": 2.0, "guest's_Hirshfeld_moment_μB": 1.44, "highest_filled_level": {"over_the_film's_valence_edge_eV": 0.86, "share_on_the_guest": 0.49}, "lowest_empty_level": {"over_the_film's_valence_edge_eV": 2.26, "share_on_the_guest": 0.48}, "film's_strain_energy_eV": 2.71, "atoms_within_3.6_Å_of_the_guest_xyz": "H -0.56 1.74 -0.60; N -1.13 -0.46 -1.77; N 0.22 -2.17 0.07; Si -1.05 -0.62 2.05; Si 2.37 0.25 -0.10; C 1.86 -0.44 1.49; Si -0.81 1.19 -2.09; Si 1.11 -2.10 1.66; N 2.38 -1.08 -1.26; N 0.89 1.10 -2.61; H -1.83 2.10 1.38; Si 1.45 -2.58 -1.16; N -2.39 -1.69 1.29; Si -1.51 -2.81 0.26; Si 1.59 -0.58 -2.73; H -2.91 1.49 0.13; H 0.44 1.23 3.02; Si -1.14 -2.04 -2.53; C -0.13 -2.01 2.93"}, "highest_top": {"distance_from_the_lowest_site_Å": 7.5, "film's_bonds_changed_since_then": {"broken": {"Si–C": 3}, "made": {"Si–N": 1, "Si–C": 1}}, "neighbours_Å": "H 2.02, C 2.17, H 2.25, C 2.29, Si 2.29, C 2.34, C 2.38", "guest's_Bader_charge_e": 1.01, "cell's_moment_μB": 2.0, "guest's_Hirshfeld_moment_μB": 0.78, "highest_filled_level": {"over_the_film's_valence_edge_eV": 1.62, "share_on_the_guest": 0.49}, "film's_strain_energy_eV": 7.53, "atoms_within_3.6_Å_of_the_guest_xyz": "H -0.71 1.56 -1.07; C -0.07 -1.37 -1.69; H 1.73 -1.12 -0.91; C 0.81 -1.28 1.71; Si -1.55 -1.12 1.27; C -1.02 1.59 1.38; Si 0.03 2.36 0.11; C 1.75 1.60 0.06; H 0.58 -0.88 -2.42; H 0.37 -2.33 -1.39; H 0.58 -2.36 1.61; H -2.09 1.71 1.26; C 2.81 -1.02 -0.69; Si 2.62 -1.21 1.20; H -2.83 -0.20 -1.36; Si 2.87 0.79 -1.19; Si 2.44 1.68 1.72; Si -1.60 -1.77 -2.53; Si -0.41 1.70 3.07"}, "hops": [{"top_eV": 3.76, "neighbours_at_the_top_Å": "H 1.80, N 2.14, Si 2.33, C 2.58", "next_site_eV": 1.98, "neighbours_there_Å": "H 1.70, N 1.98, N 2.32, H 2.35, Si 2.44, Si 2.46", "guest_moves_Å": 2.5, "film's_largest_move_Å": 1.3, "lesser_sites_passed": 1}, {"top_eV": 3.7, "neighbours_at_the_top_Å": "H 1.78, N 2.06, N 2.35, Si 2.46, N 2.63", "next_site_eV": 2.33, "neighbours_there_Å": "H 1.65, N 2.14, N 2.28, C 2.43, Si 2.52, N 2.59", "guest_moves_Å": 1.1, "film's_largest_move_Å": 3.2, "lesser_sites_passed": 2}, {"top_eV": 4.18, "neighbours_at_the_top_Å": "H 1.67, C 2.20, N 2.35, N 2.42, Si 2.45", "next_site_eV": 2.79, "neighbours_there_Å": "H 1.85, C 2.11, C 2.24, C 2.27, N 2.35, Si 2.36", "guest_moves_Å": 2.2, "film's_largest_move_Å": 1.9, "lesser_sites_passed": 2}, {"top_eV": 4.46, "neighbours_at_the_top_Å": "H 2.11, C 2.16, Si 2.19, C 2.23, N 2.77", "next_site_eV": 3.36, "neighbours_there_Å": "C 2.04, C 2.10, C 2.12, Si 2.41", "guest_moves_Å": 1.2, "film's_largest_move_Å": 1.8, "lesser_sites_passed": 2}, {"top_eV": 4.98, "neighbours_at_the_top_Å": "H 2.02, C 2.17, H 2.25, C 2.29, Si 2.29, C 2.34, C 2.38", "next_site_eV": 2.76, "neighbours_there_Å": "H 1.71, C 2.25, N 2.27, C 2.32, N 2.46, Si 2.51", "guest_moves_Å": 2.7, "film's_largest_move_Å": 1.8, "lesser_sites_passed": 5}, {"top_eV": 4.01, "top_is": "a site with next to no barrier beside it", "neighbours_at_the_top_Å": "H 1.67, N 2.24, Si 2.32, C 2.42, Si 2.65, C 2.71", "next_site_eV": 4.01, "neighbours_there_Å": "H 1.67, N 2.24, Si 2.32, C 2.42, Si 2.65, C 2.71", "guest_moves_Å": 2.0, "film's_largest_move_Å": 1.5, "lesser_sites_passed": 1}], "film's_bonds_changed_at_the_end": {"broken": {"Si–C": 1, "Si–H": 1}, "made": {"Si–Si": 1, "Si–N": 2}}, "lasting_change_in_the_film_eV": -0.54}}}, "doubts": ["Some of these results are doubtful; see the notes after them."], "notes_on_the_results": {"doubts": ["At the lowest site in cell 1, the guest binds to or undoes a flaw of the cell's own (C with 5 bonds, N with 2 bonds), which may hold some of the charge, and may be rarer in a real film.", "In cell 1 the guest leaves the film damaged, so a lower way probably exists, which may be a collective one.", "At the lowest site in cell 2, the guest binds to or undoes a flaw of the cell's own (N with 4 bonds, Si with 5 bonds), which may hold some of the charge, and may be rarer in a real film."]}, "run_times": ["further relaxations at one charge, in r²SCAN at the searches' cutoff, in our DFT code, 2 runs (133 atoms): 83 to 176 s each on one H100.", "a stretch of the search for hops, in r²SCAN at the searches' cutoff, in our DFT code, 6 runs (133 atoms): 380 to 3,604 s each on one H100.", "searches for saddles and their ends with a learned potential, and not DFT, 4 runs (133 atoms): 689 to 734 s each on one shared H100.", "bands that could complete a lower chain, in r²SCAN at the searches' cutoff, in our DFT code, 3 runs (133 atoms): 94 to 128 s each on one H100.", "single points in r²SCAN, with the search for lower states, in our DFT code, 8 runs (132 to 133 atoms): 42 to 1,253 s each on 8 vCPUs (AMD EPYC 9755).", "single points in r²SCAN, then r²SCAN+rVV10, then PBEsol, with the search for lower states, in our DFT code, 4 runs (133 atoms): 197 to 508 s each on 8 vCPUs (AMD EPYC 9755).", "single points in HSE06, then DD-PBE0, with the search for lower states, in our DFT code, 4 runs (133 atoms): 30 to 41 s each on one H100.", "relaxations of the film with the guest taken out, in r²SCAN at the searches' cutoff, in our DFT code, 2 runs (132 atoms): 405 to 441 s each on 4 vCPUs (AMD EPYC 9755)."]}